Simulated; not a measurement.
{"formula": "Zn4Te3Se", "space_group": "P-43m", "property": "point defect", "of": {"defect": "N on Te's site"}, "method": {"name": "r²SCAN+rVV10 supercell at one k-point, searched from several starting structures in PBEsol, corrected for its size, and set against HSE06's band edges", "program": "VASP 6.6.1, with our DFT code for the band edges and the permittivity, and pydefect 0.10.1 for the correction", "known_error": "Twenty-four acceptors' levels were 0.26 eV from measured ones on average, and mostly too deep; formation energies were 0.5 eV off for Schottky and Frenkel pairs, nearly all in halides, and a like calculation of neutral oxygen vacancies was 0.8 eV off."}, "notes": ["Charges from +1 to −1 were calculated, in a supercell of 48 atoms whose images lie 10.3 Å apart. There, at one mean-value k-point, away from Γ, VASP relaxed seven defect structures with PBEsol, and then, with r²SCAN+rVV10, the best at each charge that the defect held. A relaxation stops, often at its first step in the second functional, once it is predicted to gain under 4 meV more in the first or 8 meV in the second, and that gain is counted. One that runs out of steps may have up to 50 meV left. The size correction (after Kumagai and Oba) uses a static permittivity of 10.2.", "N₂ is taken as no richer than at 1000 K and 1 bar, and all else is at 0 K.", "Only the nearest neighbours are listed, so longer bonds may be left out.", "The remaining notes are on the crystal's structure and ground state.", "The gap in r²SCAN+rVV10 is typically 20 to 30% too narrow, by our tests.", "With spin–orbit coupling a gap in r²SCAN+rVV10 is usually too narrow, so it needn't be nearer the real one than the gap without."], "caution": "Some of these results are doubtful; see the notes after them.", "values": {"host_band_gap_eV": 2.08, "stable_charges": [0, -1], "transition_levels": [{"charges": "0/-1", "above_valence_band_eV": 0.08, "below_conduction_band_eV": 2.0, "kind": "shallow acceptor"}], "formation_energy_with_fermi_level_at_valence_band_top_eV": {"0": 2.51, "-1": 2.59}, "formation_energy_with_fermi_level_in_mid_gap_eV": 1.55, "growth_for_these_energies": {"favours_the_defect": "most", "chemical_potentials_from_elements_at_0_K_eV": {"N": -1.03, "Te": -1.07}, "in_equilibrium_with": ["the phases into which the crystal would decompose, in its place", "N₂ gas at 1000 K and 1 bar", "elemental Zn", "solid ZnSe from the Materials Project"]}}, "structure": {"cell": {"a": 5.974}, "sites": [["Zn", "4e", 0.2406, 0.2406, 0.2406], ["Te", "3c", 0, 0.5, 0.5], ["Se", "1a", 0, 0, 0]], "relaxed_in": "r²SCAN+rVV10", "starting_structure": "an ordered model of a disordered alloy, made by putting other elements into a structure from the Materials Project or the Crystallography Open Database and relaxing it with the learned potential PET-OMat"}, "ground_state": {"method": "r²SCAN+rVV10", "program": "our DFT code", "energy_above_hull_meV_per_atom": 18, "magnetic_order": "none"}, "notes_on_the_results": {"notes": ["Aligned by the mean electrostatic potential, HSE06's valence-band top lies 0.27 eV below r²SCAN+rVV10's, and its conduction-band bottom 0.24 eV above r²SCAN+rVV10's, whose gap is 1.58 eV with the supercell's settings. These values leave out spin–orbit coupling, which narrows the ground state's gap by 0.24 eV. Unless it is said below, a deep level stays put while those edges move, so its depth changes by that edge's shift.", "The level (0/−1) is shallow: no deeper state of its hole was found by a search that began in PBEsol, and a hydrogen-like model with a calculated band mass of 0.61 free-electron masses binds it by roughly 0.08 eV.", "At a charge of −1, it has 4 Zn at 1.98 Å, where Te had 4 Zn at 2.62 Å.", "These energies put the crystal 18 meV per atom above its competing phases of other formulas, which is within the functional's error, so it is taken as level with them, which narrows the chemical potentials' range or fixes them.", "At a charge of +1 at least one starting structure didn't settle, or rearranged the whole cell, and is left out.", "With the Fermi level at the valence-band top, the formation energy is 4.17 eV at a charge of +1. By these runs that charge is never stable, and in a larger cell the defect may not keep it."]}, "run_times": {"this_property": ["Our DFT code, r²SCAN single point, 2 runs (8 atoms): 5 s (54 k-points) and 8 s (256 k-points) on 4 vCPUs (AMD EPYC 9R45).", "Our DFT code, r²SCAN single point with band energies, 3 runs (8 atoms): from 6 s (5×5×5 k-mesh, bands at 4 k-points) to 14 s (54 k-points, bands at 19 k-points) on 4 vCPUs, summing to 33 s.", "Our DFT code, HSE06 single point with band energies (8 atoms, 54 k-points, bands at 1 k-point): 15 s on 16 vCPUs (AMD EPYC).", "Our DFT code, r²SCAN DFPT Γ-point phonons, permittivity and Born charges with their ground state (8 atoms, 5×5×5 k-mesh, 5×5×5 k-mesh for the density and further k-points of its own for the field's response): 30 s on 16 vCPUs (AMD EPYC).", "pydefect, finite-size charge corrections, 6 runs: 2 s each on 4 vCPUs (Intel Xeon), summing to 12 s.", "Its runs, timed or not, include those on the perfect crystal, and any on an element, but not those behind its hull of competing phases."]}}